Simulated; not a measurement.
{"formula": "CaNiP2O7", "space_group": "P-1", "property": "lattice thermal conductivity", "of": {"temperature_K": 600}, "method": {"name": "the phonons' Boltzmann equation with three-phonon, four-phonon and isotope scattering but none by spins, and wave-like tunnelling between branches, on forces from r²SCAN+U", "program": "The DFT code, phono3py 4.13 and FourPhonon 1.3, with our own scripts for the force constants", "known_error": "In our test of r²SCAN near 300 K on 7 crystals with such strongly damped phonons, it was typically a factor of 1.4 from the measured value, and mostly too low. None of those was a metal or a magnet, or held hydrogen."}, "notes": ["The conductivity is a mean over directions, for the perfect lattice as it is at 0 K, whether or not that survives to this temperature.", "The force constants were fitted to the forces in 70 randomly displaced supercells, with Born charges found by perturbation theory with PBEsol+U, on the crystal as relaxed in that, with a U of 6.2 eV on Ni.", "The forces are those of the antiferromagnetic state that was calculated, at 0 K. Heat that the spins carry is left out, and so is their scattering of phonons. That scattering would lower the lattice's part, above all where the spins are disordered. In our test at 300 K, MnF₂, MnO and MnTe, and NiO and Fe₂O₃ with a U, came out at 0.7 to 1.4 times their measured conductivities, but Cr₂O₃ at 3.4 times.", "The strongest bonds set the cubic forces' share, which says little of a loosely held atom.", "The carriers' medians are weighted by the heat that each mode carries, and that of the free path needn't be the product of the other two. These medians follow whichever modes still carry the heat, so more scattering can raise them.", "Branches are counted from the lowest at each wavevector.", "The phonons' mesh has 343 wavevectors, and a listed mode's share of the heat is that of all its equivalent wavevectors together. The modes nearest Γ also stand for the longer waves that the mesh misses, so their shares, and those of the lowest frequencies, depend on the mesh. The four-phonon rates are sampled at random, so the lifetime and share of a mode that is scattered mostly that way can be far off.", "Tunnelling between branches is in the conductivity, and is left out of the shares of the heat and of the medians.", "The grains' walls are taken to scatter every phonon. The values by axis within one grain have the bulk crystal's tunnelling.", "An element's sites are numbered in the order in which the structure lists them.", "The heat capacity and the diffusivity too are the vibrations' alone.", "Wavevectors q are in the reciprocal axes of the conventional cell.", "The remaining notes are on the crystal's structure and ground state.", "In our tests on oxides of divalent Mn or Ni, the gap in r²SCAN with a U was mostly too narrow, by up to 1.8 eV.", "r²SCAN+U can choose the wrong magnetic order, or give one to a crystal that really has none."], "caution": "Some of these results are doubtful; see the notes after them.", "values": {"conductivity_W_per_m_K": 1.5, "conductivity_by_axis_W_per_m_K": {"a": 1.5, "b": 1.8, "c": 1.4}, "principal_conductivities_W_per_m_K": [1.2, 1.6, 1.8], "isotopically_pure_conductivity_W_per_m_K": 1.5, "conductivity_in_100_nm_grains_W_per_m_K": 1.5, "conductivity_by_axis_within_one_100_nm_grain_W_per_m_K": {"a": 1.4, "b": 1.7, "c": 1.4}, "frequency_below_which_heat_is_carried_in_100_nm_grains_cm-1": {"50%": 104, "90%": 590}, "percent_of_heat_by_the_lowest_three_branches_in_100_nm_grains": 49, "lattice_thermal_diffusivity_mm2_per_s": 0.49, "isochoric_heat_capacity_MJ_per_m3_K": 3.16, "heat_carriers": {"median_free_path_nm": 1.8, "median_speed_km_per_s": 2.9, "median_lifetime_ps": 0.65, "percent_of_heat_capacity_that_carries_half_the_heat": 1.2}, "frequency_below_which_heat_is_carried_cm-1": {"50%": 87, "90%": 578}, "percent_of_heat_by_frequency_cm-1": {"0 to 200": 74, "200 to 400": 13, "400 to 600": 4, "600 to 800": 1, "800 to 1000": 1, "1000 to 1200": 6, "over 1200": 1}, "percent_of_heat_by_branch": {"1": 19, "2": 21, "3": 12, "4": 3, "5": 3, "6": 2, "7 to 66": 39}, "modes_that_carry_the_most_heat": [{"branch": 1, "at": "q = (1/7, 0, 0)", "equivalent_wavevectors": 2, "frequency_cm-1": 26, "speed_km_per_s": 3.6, "lifetime_ps": 13, "percent_of_heat": 3.9}, {"branch": 3, "at": "q = (0, 1/7, 0)", "equivalent_wavevectors": 2, "frequency_cm-1": 59, "speed_km_per_s": 7.0, "lifetime_ps": 2.8, "percent_of_heat": 3.0}, {"branch": 1, "at": "q = (0, 1/7, 0)", "equivalent_wavevectors": 2, "frequency_cm-1": 26, "speed_km_per_s": 3.3, "lifetime_ps": 11, "percent_of_heat": 2.7}, {"branch": 2, "at": "q = (0, 1/7, 0)", "equivalent_wavevectors": 2, "frequency_cm-1": 33, "speed_km_per_s": 4.1, "lifetime_ps": 5.4, "percent_of_heat": 2.0}, {"branch": 2, "at": "q = (1/7, 0, −1/7)", "equivalent_wavevectors": 2, "frequency_cm-1": 37, "speed_km_per_s": 3.5, "lifetime_ps": 7.8, "percent_of_heat": 1.9}, {"branch": 2, "at": "q = (0, 1/7, 1/7)", "equivalent_wavevectors": 2, "frequency_cm-1": 38, "speed_km_per_s": 4.6, "lifetime_ps": 3.6, "percent_of_heat": 1.7}, {"branch": 2, "at": "q = (1/7, 0, 0)", "equivalent_wavevectors": 2, "frequency_cm-1": 33, "speed_km_per_s": 4.3, "lifetime_ps": 3.8, "percent_of_heat": 1.6}, {"branch": 3, "at": "q = (0, 1/7, 1/7)", "equivalent_wavevectors": 2, "frequency_cm-1": 57, "speed_km_per_s": 6.4, "lifetime_ps": 1.5, "percent_of_heat": 1.4}], "heat_capacity_weighted_anharmonic_linewidth_percent_of_frequency": 6.5, "cubic_forces_at_classical_thermal_displacements_percent_of_harmonic": 18, "four_phonon_percent_of_heat_carrying_phonons_scattering": 23, "tunnelling_percent_of_conductivity": 48}, "structure": {"cell": {"a": 6.4, "b": 6.512, "c": 6.576, "alpha": 66.28, "beta": 87.6, "gamma": 82.68}, "sites": [["Ca", "2i", 0.1358, 0.2341, 0.3149], ["Ni", "2i", 0.3532, 0.4003, 0.7215], ["P", "2i", 0.1412, 0.7316, 0.2483], ["P", "2i", 0.3738, 0.8605, 0.8286], ["O", "2i", 0.0303, 0.3923, 0.7901], ["O", "2i", 0.0644, 0.8833, 0.3636], ["O", "2i", 0.2228, 0.8953, 0.0176], ["O", "2i", 0.2715, 0.7056, 0.7535], ["O", "2i", 0.3277, 0.5511, 0.3658], ["O", "2i", 0.3776, 0.1012, 0.656], ["O", "2i", 0.4113, 0.246, 0.0609]], "relaxed_in": "r²SCAN+U (U = 2.4 eV on Ni)", "starting_structure": "a measured one from the Crystallography Open Database"}, "ground_state": {"method": "r²SCAN+U", "program": "dft", "energy_above_hull_meV_per_atom": 5, "magnetic_order": "antiferromagnetic"}, "notes_on_the_results": {"notes": ["The direction of the lowest principal value lies 34° from the normal to a and b.", "The conductivity would be 20% higher without four-phonon scattering, and unchanged in the relaxation-time approximation.", "Our own correction for the longest sound waves, which phono3py's mesh samples poorly, gives 7% of the conductivity.", "Tunnelling isn't calculated again for the mean values without four-phonon scattering, with one isotope of each element and in grains, but is held at 0.74 W/(m K).", "By the fitted force constants, the lowest optical mode at Γ is 85 cm⁻¹, with 76% of its kinetic energy on Ca and 21% on O (10% on O1); and the lowest mode of the waves that double the cell, at q = (0, 1/2, 1/2), is 46 cm⁻¹, with 40% of its kinetic energy on O (15% on O1), 31% on Ca, 16% on Ni and 13% on P.", "At 600 K its phonons are strongly damped. Heat then also shifts their frequencies, which is left out, and can change the value by a third or more.", "A separate calculation of its harmonic spectrum, by frozen waves, found no imaginary mode at its own wavevectors."]}, "run_times": {"this_property": ["Drawing of randomly displaced supercells: 6 s on 4 vCPUs (AMD EPYC).", "r²SCAN+U single point, 74 runs (spin-polarised): from 17 s (132 atoms, 1 k-point) to 2.5 min (176 atoms, 4 k-points) on 16 vCPUs, summing to 85 min.", "PBEsol+U single point, 2 runs (44 atoms, spin-polarised): 14 s (24 k-points) and 34 s (96 k-points) on 16 vCPUs (AMD EPYC).", "PBEsol+U relaxation (44 atoms, 24 k-points, spin-polarised, 8 steps): 35 s on 16 vCPUs (AMD EPYC).", "PBEsol+U single point with band energies, 2 runs (44 atoms, 96 k-points, spin-polarised): 75 s (bands at 68 k-points) and 3.4 min (bands at 91 k-points) on 16 vCPUs.", "PBEsol+U DFPT permittivity and Born charges with their ground state (44 atoms, 24 k-points, spin-polarised): 11 min on 16 vCPUs (AMD EPYC).", "phono3py and FourPhonon, phonon Boltzmann transport with three-phonon scattering and randomly sampled four-phonon processes, after a fit of force constants to given forces (22 atoms, 343 three-phonon q-points): 17 min on 16 vCPUs (AMD EPYC).", "Together these used 32 vCPU-hours."]}}